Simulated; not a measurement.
{"material": "amorphous SiO₂/largely crystalline HfO₂ with an oxide layer of 50% Yb and 50% Zr, at 3.6×10¹⁴ cations/cm²", "family": "thinner and thicker dipole layers between amorphous silica and largely crystalline hafnia", "design": {"dopant": "Zr", "codopant": "Yb", "share": 50, "cations": 4}, "added_cations_1e14_per_cm2": {"Yb": 1.81, "Zr": 1.81}, "method": "Learned potentials made this structure. NEP89 quenched the two films, and PET-MAD relaxed them, and then, with every mass set to 25 u, melted the middle of the stack at 5000 K, held it at 3200 K for 4.5 ps, cooled it to 1400 K in 9 ps and then to 100 K, and relaxed it. r²SCAN in VASP at 420 eV (PAW, Γ point, dipole correction) then relaxed it for up to 12 steps, towards 0.12 eV/Å. Atoms tagged 0 stayed where the potentials put them, and those tagged 2 moved as one body. A threshold shift is the vacuum step of a blank, which is the same stack with a layer of HfO₂, less this stack's. The learned potential is poor for open 4f shells, so it melted Lu in place of Yb, and only the DFT relaxation tells the two apart. There Yb is trivalent, with its 4f electrons held in the core, so their levels are left out of the gap. Our DFT code has no PAW file of Eu, Gd or Yb with 4f in the core, so VASP calculated these cells. The undoped ones are our DFT code's. The blank's layer has as many cations as this one. What HSE06 adds to the blank is taken from a blank with eight. No cell was tested for whether bonds still join the silica to the hafnia.", "check_against_measurements": "At this dose the method failed its check. With La, Al and Y, mean shifts from the blank were 0.165 V off, where predicting no shift gives 0.166, though the three came out in the measured order. From the stack with no layer, which wasn't the check's zero, they were 0.05 V off. The measured values were interpolated or scaled from other doses, and the other elements and quantities are unchecked at this one. No measured shift was compared for Yb. No measured shift was compared for Zr.", "limits": "There is no silicon channel, gate metal or fixed charge, and the layer was put at the interface by hand. The potentials have no explicit long-range electrostatics. PET-MAD's energies favour large dipoles more than r²SCAN's do, so it probably exaggerates differences between layers. The slab's free faces can set its gap. The melt's height is fixed by an assumed volume for each oxide, which the added thickness mostly repeats.", "note": "This is one small glass. Its step scatters from glass to glass by 0.6 to 1.2 V, depending on the layer, so only the mean of many is a prediction. A state's shares are of its weight inside VASP's PAW spheres, and another division would give other shares.", "zero_of_the_shifts": "The blank only adds HfO₂ to HfO₂, which should shift nothing, yet its vacuum step lies 0.21 ± 0.05 V from that of the stack with no layer, for an unknown cause. So the zero of these shifts is unsure by about that much, and those from the blank were mostly more negative than the measured ones. This layer's mean shift is negative from the blank and positive from the stack with no layer, so the calculation doesn't show which way it moves a threshold.", "threshold_shift_of_all_cells_V": {"mean": -0.121, "standard_error": 0.069, "cells": 128, "mean_from_the_stack_with_no_layer": 0.092}, "r2SCAN": {"vacuum_step_hafnia_less_silica_eV": -2.566, "slab_gap_eV": 3.845, "highest_filled_state_shares": {"Si": 0.01, "O": 0.98, "Hf": 0.01, "Yb": 0.0, "Zr": 0.0}, "lowest_empty_state_shares": {"Si": 0.0, "O": 0.14, "Hf": 0.86, "Yb": 0.0, "Zr": 0.0}, "threshold_shift_V": 1.964, "largest_force_left_eV_per_angstrom": 0.207, "dopants": {"Yb": {"effective_coordination_number": 4.84, "oxygen_bond_angstrom": 2.165, "share_of_its_oxygens_on_Si": 0.4, "share_of_its_oxygens_on_Hf": 0.8}, "Zr": {"effective_coordination_number": 5.08, "oxygen_bond_angstrom": 2.067, "share_of_its_oxygens_on_Si": 0.2, "share_of_its_oxygens_on_Hf": 0.9}}, "Si_O_Si_bridges": 42, "oxygens_on_one_Si": 12, "O_O_bonds": 0}, "structure_from_the_learned_potentials": {"cell_angstrom": [10.5, 10.5, 28.0], "elements": "Si Si O O O O O Si O O Si O O O Si O O O Si O O Si Si O O O O Si O O O O Si O Si O Si O Si O O O O O Si O Si Si Si O O Si Si O O O O O O Si O O O O O Si O Si Si O Si O O O O Hf O Hf Hf Hf O O O O O O Hf Hf Hf O O O Hf Hf Hf O O O O O Hf O O O O Hf Hf O O Hf O Hf O O O Hf Hf O O O Hf Hf O O Hf O Hf Hf O Hf O Hf O O O O O O O O O O O O O O Yb O O Zr O O Zr Yb O", "tags": "00011101010000001100100100011011000111101101111110000000010110110001011022212212211211211212211211212222111122221212121212111122212211111111222211111111111", "positions_angstrom": [[7.484, 8.54, 6.324], [7.099, 0.85, 6.313], [1.597, 6.34, 5.982], [5.378, 0.828, 12.168], [3.578, 4.336, 10.174], [8.88, 2.89, 15.462], [4.735, 9.194, 8.991], [9.754, 0.133, 11.252], [6.748, 2.186, 5.447], [6.452, 9.543, 13.996], [2.865, 2.581, 6.449], [6.34, 3.605, 7.557], [8.898, 7.745, 6.371], [1.711, 3.65, 6.013], [1.023, 4.974, 6.624], [5.766, 0.5, 7.213], [6.632, 5.997, 18.869], [9.238, 5.93, 14.56], [5.43, 6.338, 6.088], [4.28, 2.982, 5.809], [6.929, 2.631, 11.033], [6.027, 9.98, 8.463], [9.657, 0.68, 8.143], [5.388, 4.41, 12.166], [5.428, 6.012, 7.703], [2.886, 7.628, 7.939], [1.308, 4.886, 8.226], [3.856, 4.66, 11.757], [1.161, 6.415, 10.565], [9.919, 5.189, 6.432], [6.542, 0.36, 9.74], [6.726, 5.901, 14.663], [6.574, 5.019, 8.34], [10.076, 2.051, 8.937], [5.82, 3.424, 6.016], [1.744, 2.521, 10.313], [5.831, 1.426, 10.766], [3.033, 3.568, 12.609], [1.6, 10.101, 13.247], [6.456, 7.503, 5.658], [4.442, 1.919, 10.071], [10.221, 4.352, 10.126], [7.07, 8.876, 7.872], [2.973, 9.185, 13.082], [6.769, 4.213, 11.379], [6.613, 4.936, 9.931], [7.852, 6.062, 13.556], [2.383, 2.635, 13.717], [7.902, 9.094, 13.474], [3.097, 2.569, 8.049], [2.08, 8.963, 5.853], [1.762, 10.338, 6.683], [2.645, 7.499, 6.334], [8.332, 1.097, 7.333], [2.472, 10.2, 8.127], [7.482, 9.965, 5.513], [10.321, 6.966, 8.383], [2.63, 8.75, 10.333], [4.007, 6.961, 5.645], [0.46, 5.68, 9.37], [9.96, 1.776, 11.399], [2.395, 1.121, 5.928], [9.561, 10.273, 9.616], [3.508, 6.168, 12.143], [0.201, 0.15, 7.013], [9.241, 6.435, 7.261], [7.943, 5.784, 7.953], [0.132, 2.757, 10.241], [3.154, 8.936, 8.861], [8.59, 10.045, 12.288], [3.189, 2.839, 9.634], [5.884, 4.93, 5.36], [5.585, 4.222, 20.623], [5.587, 7.723, 20.617], [8.113, 0.729, 20.817], [0.064, 7.952, 18.452], [8.11, 7.727, 20.814], [4.328, 0.722, 22.201], [5.542, 0.696, 18.429], [9.578, 4.225, 22.212], [2.858, 7.719, 20.808], [6.466, 4.078, 16.964], [4.064, 6.05, 18.81], [0.338, 0.735, 20.619], [9.512, 9.775, 18.161], [1.126, 5.999, 18.706], [4.33, 4.22, 22.206], [7.901, 2.686, 17.153], [7.887, 9.293, 16.935], [5.618, 2.474, 22.58], [0.633, 9.979, 11.924], [0.334, 4.222, 20.629], [9.578, 7.726, 22.201], [2.169, 7.532, 11.806], [0.16, 4.034, 18.519], [3.179, 2.468, 22.635], [3.762, 7.738, 16.92], [1.155, 3.648, 16.826], [0.37, 9.477, 22.563], [7.877, 4.942, 12.342], [1.747, 9.473, 21.096], [0.336, 7.721, 20.619], [2.862, 0.725, 20.81], [3.18, 9.47, 22.621], [9.171, 4.642, 17.353], [0.322, 0.79, 18.553], [5.201, 4.304, 18.516], [0.781, 7.414, 13.243], [8.429, 5.98, 22.634], [9.582, 0.726, 22.204], [5.589, 0.732, 20.621], [1.743, 2.472, 21.109], [9.116, 7.49, 17.174], [5.618, 9.473, 22.568], [6.48, 7.903, 16.865], [6.994, 5.975, 21.106], [2.923, 2.402, 16.949], [8.11, 4.226, 20.826], [4.286, 2.377, 18.467], [3.18, 5.975, 22.632], [5.291, 7.686, 18.517], [6.997, 9.477, 21.104], [1.532, 2.489, 19.029], [0.921, 3.221, 14.025], [0.139, 7.766, 14.985], [6.749, 2.438, 18.996], [4.327, 7.72, 22.196], [1.742, 5.97, 21.108], [8.431, 9.476, 22.632], [2.863, 9.551, 17.337], [0.369, 5.977, 22.58], [6.994, 2.476, 21.111], [3.661, 4.387, 17.03], [1.616, 0.747, 17.044], [6.8, 9.457, 18.899], [1.487, 9.489, 19.003], [7.961, 7.558, 12.903], [1.24, 8.183, 16.875], [8.766, 8.971, 14.953], [4.224, 9.517, 18.802], [8.431, 2.475, 22.64], [5.618, 5.974, 22.573], [0.37, 2.472, 22.583], [2.859, 4.221, 20.823], [7.106, 0.744, 16.954], [9.489, 2.286, 18.411], [7.524, 5.977, 16.592], [3.34, 2.484, 15.018], [4.194, 0.461, 16.677], [10.334, 4.247, 15.264], [0.927, 9.668, 14.645], [1.145, 5.99, 15.665], [2.587, 6.075, 17.116], [4.62, 10.469, 13.754], [2.33, 1.069, 13.245]]}, "structure_after_r2SCAN": {"cell_angstrom": [10.5, 10.5, 28.0], "elements": "Si Si O O O O O Si O O Si O O O Si O O O Si O O Si Si O O O O Si O O O O Si O Si O Si O Si O O O O O Si O Si Si Si O O Si Si O O O O O O Si O O O O O Si O Si Si O Si O O O O Hf O Hf Hf Hf O O O O O O Hf Hf Hf O O O Hf Hf Hf O O O O O Hf O O O O Hf Hf O O Hf O Hf O O O Hf Hf O O O Hf Hf O O Hf O Hf Hf O Hf O Hf O O O O O O O O O O O O O O Yb O O Zr O O Zr Yb O", "tags": "00011101010000001100100100011011000111101101111110000000010110110001011022212212211211211212211211212222111122221212121212111122212211111111222211111111111", "positions_angstrom": [[7.484, 8.54, 6.324], [7.099, 0.85, 6.313], [1.597, 6.34, 5.982], [5.395, 0.785, 12.232], [3.58, 4.35, 10.099], [8.253, 3.002, 15.02], [4.735, 9.194, 8.991], [9.657, 0.253, 11.197], [6.748, 2.186, 5.447], [6.47, 9.76, 14.216], [2.865, 2.581, 6.449], [6.34, 3.605, 7.557], [8.898, 7.745, 6.371], [1.711, 3.65, 6.013], [1.023, 4.974, 6.624], [5.766, 0.5, 7.213], [5.902, 6.142, 18.438], [8.949, 6.173, 14.138], [5.43, 6.338, 6.088], [4.28, 2.982, 5.809], [6.902, 2.596, 10.995], [6.027, 9.98, 8.463], [9.657, 0.68, 8.143], [5.25, 4.184, 12.161], [5.428, 6.012, 7.703], [2.886, 7.628, 7.939], [1.308, 4.886, 8.226], [3.793, 4.692, 11.683], [1.289, 6.387, 10.514], [9.919, 5.189, 6.432], [6.507, 0.344, 9.761], [6.373, 6.163, 14.313], [6.574, 5.019, 8.34], [10.076, 2.051, 8.937], [5.82, 3.424, 6.016], [1.72, 2.547, 10.298], [5.788, 1.384, 10.802], [2.717, 3.792, 12.478], [1.563, 10.153, 13.139], [6.456, 7.503, 5.658], [4.378, 1.891, 10.156], [10.201, 4.405, 10.116], [7.07, 8.876, 7.872], [2.953, 9.281, 12.942], [6.629, 4.156, 11.324], [6.47, 4.931, 9.92], [7.53, 6.297, 13.25], [2.03, 2.77, 13.478], [7.754, 9.276, 13.281], [3.097, 2.569, 8.049], [2.08, 8.963, 5.853], [1.762, 10.338, 6.683], [2.645, 7.499, 6.334], [8.332, 1.097, 7.333], [2.472, 10.2, 8.127], [7.482, 9.965, 5.513], [10.321, 6.966, 8.383], [2.576, 8.818, 10.318], [4.007, 6.961, 5.645], [0.479, 5.702, 9.356], [9.894, 1.875, 11.368], [2.395, 1.121, 5.928], [9.513, 10.296, 9.602], [3.672, 6.244, 12.048], [0.201, 0.15, 7.013], [9.241, 6.435, 7.261], [7.943, 5.784, 7.953], [0.115, 2.814, 10.21], [3.154, 8.936, 8.861], [8.4, 10.257, 12.161], [3.176, 2.836, 9.622], [5.884, 4.93, 5.36], [4.793, 4.398, 20.155], [4.796, 7.898, 20.148], [7.321, 0.904, 20.349], [-0.721, 8.175, 18.059], [7.318, 7.902, 20.346], [3.537, 0.898, 21.732], [4.831, 0.792, 17.923], [8.786, 4.4, 21.744], [2.067, 7.895, 20.339], [5.728, 4.226, 16.503], [3.392, 6.278, 18.417], [-0.454, 0.911, 20.151], [8.828, 9.998, 17.546], [0.353, 6.132, 18.342], [3.538, 4.396, 21.738], [7.186, 2.843, 16.682], [7.224, 9.437, 16.28], [4.827, 2.65, 22.112], [0.461, 10.074, 11.959], [-0.458, 4.398, 20.161], [8.787, 7.901, 21.733], [2.266, 7.541, 11.722], [-0.626, 4.198, 18.078], [2.387, 2.644, 22.167], [3.09, 7.896, 16.452], [0.349, 3.728, 16.407], [-0.422, 9.652, 22.095], [7.688, 5.046, 12.202], [0.955, 9.648, 20.628], [-0.455, 7.897, 20.151], [2.071, 0.901, 20.342], [2.388, 9.646, 22.153], [8.413, 4.787, 16.909], [-0.396, 0.946, 18.093], [4.509, 4.428, 18.079], [0.717, 7.592, 12.948], [7.637, 6.156, 22.166], [8.79, 0.902, 21.736], [4.798, 0.908, 20.153], [0.951, 2.648, 20.641], [8.297, 7.641, 16.919], [4.826, 9.649, 22.1], [5.77, 8.109, 16.433], [6.203, 6.15, 20.638], [2.136, 2.647, 16.651], [7.318, 4.401, 20.358], [3.581, 2.44, 18.005], [2.388, 6.151, 22.164], [4.55, 7.95, 18.052], [6.205, 9.652, 20.636], [0.779, 2.683, 18.587], [0.487, 3.223, 13.654], [-0.121, 7.726, 14.606], [6.013, 2.639, 18.529], [3.536, 7.895, 21.728], [0.95, 6.145, 20.64], [7.64, 9.651, 22.164], [2.112, 9.713, 16.649], [-0.423, 6.153, 22.112], [6.203, 2.652, 20.643], [2.875, 4.542, 16.818], [0.966, 0.948, 16.641], [6.036, 9.636, 18.48], [0.721, 9.677, 18.534], [7.557, 7.803, 12.582], [0.562, 8.156, 16.568], [8.719, 9.035, 14.631], [3.453, 9.723, 18.244], [7.639, 2.65, 22.172], [4.826, 6.149, 22.104], [-0.421, 2.648, 22.115], [2.067, 4.397, 20.355], [6.426, 0.906, 16.501], [8.752, 2.435, 17.946], [6.801, 6.145, 16.349], [2.846, 2.773, 14.862], [3.674, 0.394, 16.023], [9.753, 4.276, 14.752], [1.089, 9.669, 14.634], [0.703, 5.968, 15.258], [1.923, 6.306, 16.875], [4.454, 10.57, 13.836], [2.21, 1.167, 13.108]]}, "run_times": ["melt and quench of 2 cells with the learned potential PET-MAD, 64 runs (155 atoms): 2,494 to 3,785 s each on 4 vCPUs (AMD EPYC, Intel Xeon).", "r²SCAN relaxation in VASP, 128 runs (155 atoms): 905 to 5,719 s each on 16 vCPUs (AMD EPYC, Intel Xeon).", "HSE06 single point in VASP, 4 runs (155 atoms): 1,157 to 1,692 s each on 16 vCPUs (AMD EPYC, Intel Xeon)."]}